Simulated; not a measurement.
{"formula": "La6P2SeS3", "space_group": "C2/m", "property": "Bader charges", "method": {"name": "r²SCAN+rVV10, with Bader's analysis of the density", "program": "our DFT code", "known_error": "In our tests on over 100 crystals, our DFT code's and VASP's mean charges of an element differed by 0.01 e in the median, and by about 0.3 e at most, in perchlorates, where our DFT code's match a calculation with all the electrons."}, "notes": ["A Bader charge is not an oxidation state: in a salt it's usually smaller, and in an alloy it also counts how the atoms share the space.", "Our own script averages the atoms' charges, and gives any maximum of the density on a bond between two like atoms of a non-metal or metalloid to those atoms.", "Electrons between the atoms, as in an electride, count as an atom's unless the density has a maximum there."], "structure": {"cell": {"a": 18.357, "b": 4.218, "c": 8.435, "beta": 103.02}, "sites": [["La", "4i", 0.1685, 0, 0.5807], ["La", "4i", 0.1705, 0, 0.0901], ["La", "4i", 0.498, 0, 0.74], ["P", "4i", 0.334, 0, 0.6679], ["Se", "2a", 0, 0, 0], ["S", "2c", 0, 0, 0.5], ["S", "4i", 0.3351, 0, 0.1661]], "relaxed_in": "r²SCAN+rVV10", "starting_structure": "a calculated one from the Alexandria database"}, "values": {"mean_charges_e": {"La": 1.62, "P": -1.86, "Se": -1.45, "S": -1.52}, "mean_basin_volumes_Å3": {"La": 22.6, "P": 31.6, "Se": 32.0, "S": 29.1}}, "ground_state": {"method": "r²SCAN+rVV10", "program": "our DFT code", "energy_above_hull_meV_per_atom": 8, "magnetic_order": "none"}, "run_times": {"this_property": ["Our DFT code, r²SCAN+rVV10 single point with Bader charges (12 atoms, 288 k-points): 22 s on 16 vCPUs (AMD EPYC)."]}}